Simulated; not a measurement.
{"formula": "Sc2Mg3In", "space_group": "Fmmm", "property": "electric field gradients and quadrupole couplings", "method": {"name": "r²SCAN", "program": "dft", "known_error": "In our tests on 74 crystals, none a known magnet or with a U, 83 quadrupole couplings lay typically 10% from the measured ones, but small ones can be far off, and in four salts with nearly degenerate d orbitals Fe's Mössbauer splittings were mostly 1.6 to 3 times too large."}, "notes": ["The gradients are for atoms at rest. Vzz is the tensor's principal value of largest size. A coupling is the size of eQVzz/h, for the isotope's tabulated quadrupole moment Q (Stone, IAEA, INDC(NDS)-0833, 2021). A site's number counts its element's sites in the structure's order.", "Spin–orbit coupling is left out, which can move the gradients at and beside In. In our tests it moved some heavy elements' by next to nothing, and Bi's in Bi₂Se₃ by over half.", "The gradients are those of the magnetic state, whose order, uneven filling of the orbitals or slight distortion can give a site a gradient or an asymmetry that the structure's symmetry forbids. Where it makes a site's atoms differ, the largest is given. An NQR line leaves out the hyperfine field of that order, which would split it."], "caution": "The crystal's structure or ground state is in some doubt; see the notes after the results.", "structure": {"cell": {"a": 6.458, "b": 9.914, "c": 17.114}, "sites": [["Sc", "8f", 0.25, 0.25, 0.25], ["Sc", "8g", 0.2477, 0, 0], ["Mg", "8i", 0, 0, 0.3328], ["Mg", "16m", 0, 0.2489, 0.0829], ["In", "8i", 0, 0, 0.1654]], "relaxed_in": "r²SCAN", "starting_structure": "a calculated one from the Alexandria database"}, "values": {"sites": {"Sc1": {"Vzz_1e21_V_per_m2": -3.31, "asymmetry": 0.03, "isotope": "45Sc", "quadrupole_coupling_size_MHz": 17.6, "highest_NQR_line_MHz": 3.78}, "Sc2": {"Vzz_1e21_V_per_m2": -3.74, "asymmetry": 0.05, "isotope": "45Sc", "quadrupole_coupling_size_MHz": 19.9, "highest_NQR_line_MHz": 4.26}, "Mg1": {"Vzz_1e21_V_per_m2": 1.29, "asymmetry": 0.32, "isotope": "25Mg", "quadrupole_coupling_size_MHz": 6.2, "highest_NQR_line_MHz": 1.82}, "Mg2": {"Vzz_1e21_V_per_m2": 1.31, "asymmetry": 0.38, "isotope": "25Mg", "quadrupole_coupling_size_MHz": 6.29, "highest_NQR_line_MHz": 1.84}, "In": {"Vzz_1e21_V_per_m2": 8.4, "asymmetry": 0.37, "Vzz_axis": "along a", "isotope": "115In", "quadrupole_coupling_size_MHz": 157, "highest_NQR_line_MHz": 25.8}}}, "ground_state": {"method": "r²SCAN", "program": "dft", "energy_above_hull_meV_per_atom": 58, "magnetic_order": "ferromagnetic", "kind_of_order_is_decided_in_this_method": false}, "notes_on_the_results": {"notes": ["By Löwdin's projections, In's p orbital along the axis of Vzz holds 1.11 electrons, and the two across it 1.17 each on average. These counts move charge from anions to cations, so they compare only between sites with like neighbours, and to about 0.03 electron. In our tests an imbalance of under 0.2 electron followed the gradient poorly.", "At Sc1, Sc2, Mg1 and Mg2, a coarser mesh of k-points may change the gradient by up to a quarter, or by 0.04 × 10²¹ V/m² where it is small.", "The remaining notes are on the crystal's structure and ground state.", "The magnetic order is undecided, since the lowest states are too close to rank with confidence. DFT often gives a metal weak moments that the real one lacks, so this one's may not be real."]}, "run_times": {"this_property": ["r²SCAN single point with electric field gradients, 2 runs (12 atoms, spin-polarised): 33 s (300 k-points) and 64 s (720 k-points) on 16 vCPUs (AMD EPYC).", "r²SCAN single point (12 atoms, 384 k-points, spin-polarised): 47 s on 16 vCPUs (AMD EPYC).", "Together these used 38 vCPU-minutes."]}}